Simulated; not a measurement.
{"formula": "ZrCrAl5", "space_group": "P4/mmm", "property": "relaxed structure and formation energy", "method": {"name": "r²SCAN", "program": "dft", "known_error": "On magnetic metals in our tests, it missed measured formation enthalpies by 0.08 eV per atom and volumes by 2% on average. Its competing phases and elements may have used any of our builds. Put on one zero, their energies agreed within 0.13 meV per atom in nine of ten, but about one magnetic run in fifty ended in another state."}, "notes": ["A learned potential took the relaxation's first steps, and DFT finished it. No distortion of lower symmetry was looked for, except any that an order of spins or orbitals brings, so the crystal may be unstable against one.", "The hull is built from a list of measured and predicted phases of these elements, in the same method. Most of those were relaxed by a learned potential and then loosely by DFT, which in a few left the potential's cell as it was.", "In our tests the cohesive energies of 22 transition metals missed by 0.4 eV per atom on average, and a compound carries its elements' errors in proportion.", "The states at the Fermi level are averaged over about 0.1 eV.", "A label such as Al1 counts that element's sites, in the structure's order.", "The formation energy is relative to ω-Zr (lower in r²SCAN than its usual form), antiferromagnetic bcc Cr and fcc Al.", "Our list of phases has no other structure of this formula, so none was compared.", "r²SCAN puts the magnetic metals Cr, Fe and Co too low in energy beside many of their compounds, so one that has been made can seem unstable, most of all where that element is among its competing phases. In our tests, the formation energies of CoSb, Co₂P, Zr₂Co, HfCo₂, FeGe, FeSi and Cr₃Si lay about 0.1 to 0.2 eV per atom above measured ones, but those of Pt's alloys with Cr or Fe (CrPt₃, FePt, FePt₃ and Fe₃Pt) lay about as far below.", "r²SCAN can give a metal moments that are too large, or that the real one lacks, and can choose the wrong order."], "values": {"formation_energy_eV_per_atom": -0.268, "energy_above_hull_meV_per_atom": 122, "cohesive_energy_eV_per_atom": 4.15, "band_gap_eV": 0.0, "states_at_fermi_level_per_eV_per_atom": 0.36, "unenhanced_sommerfeld_coefficient_mJ_per_K2_per_mol_of_atoms": 0.85, "density_g_per_cm3": 3.84, "volume_Å3_per_atom": 17.2, "magnetic_order": "ferromagnetic", "kind_of_order_is_decided_in_this_method": true, "net_moment_μB_per_formula_unit": 2.55, "dimensions_of_bonding": 3, "is_polar": false, "nearest_neighbours_Å": {"Cr–Al": 2.52, "Al–Al": 2.8, "Zr–Al": 2.91}, "neighbours": {"Zr": "12 Al (8 at 2.91 and 4 at 2.96 Å) and 2 Cr at 3.43 Å", "Cr": "8 Al at 2.52 Å and 2 Zr at 3.43 Å", "Al1": "8 Al at 2.91 Å and 4 Zr at 2.96 Å [cuboctahedron]", "Al2": "2 Cr at 2.52 Å (112° apart), 7 Al (1 at 2.80, 2 at 2.91 and 4 at 2.96 Å) and 2 Zr at 2.91 Å"}, "lowest_mixture_of_other_formulas": [{"formula": "ZrAl3", "space_group": "I4/mmm", "share_of_atoms": 0.571, "formation_energy_eV_per_atom": -0.525, "structure_is_from": "the Materials Project"}, {"formula": "CrAl3", "space_group": "I4/mmm", "share_of_atoms": 0.286, "formation_energy_eV_per_atom": -0.201, "structure_is_from": "the Materials Project"}, {"formula": "CrAl", "space_group": "Pm-3m", "share_of_atoms": 0.143, "formation_energy_eV_per_atom": -0.232, "structure_is_by_analogy": true}], "energy_above_that_mixture_meV_per_atom": 122}, "structure": {"cell": {"a": 4.192, "c": 6.852}, "sites": [["Zr", "1a", 0, 0, 0], ["Cr", "1b", 0, 0, 0.5], ["Al", "1c", 0.5, 0.5, 0], ["Al", "4i", 0, 0.5, 0.2956]], "relaxed_in": "r²SCAN", "before_relaxation": {"source": "a guess, made by putting other elements into a known structure and scaling its cell", "space_group": "P4/mmm", "cell": {"a": 4.196, "c": 6.754}, "sites": [["Zr", "1a", 0, 0, 0], ["Cr", "1b", 0, 0, 0.5], ["Al", "1c", 0.5, 0.5, 0], ["Al", "4i", 0, 0.5, 0.3023]]}}, "run_times": {"relaxation_and_ground_state": ["The learned potential PET-OMat, first guess at the structure, which DFT may not use (7 atoms): 8 s on 4 vCPUs (AMD EPYC).", "r²SCAN single point, 9 runs: from 5 s (7 atoms, 294 k-points, light settings) to 14 s (14 atoms, 147 k-points, spin-polarised, light settings) on 4 vCPUs (AMD EPYC), summing to 83 s.", "r²SCAN single point, 5 runs (spin-polarised): from 7 s (14 atoms, 144 k-points, light settings) to 19 s (28 atoms, 196 k-points) on 16 vCPUs (AMD EPYC), summing to 58 s.", "r²SCAN relaxation, 3 runs (spin-polarised): from 9 s (7 atoms, 384 k-points, 6 steps) to 27 s (28 atoms, 98 k-points, 5 steps) on 16 vCPUs (AMD EPYC), summing to 45 s.", "r²SCAN single point with band energies (7 atoms, 720 k-points, bands at 186 k-points, spin-polarised): 8 s on 16 vCPUs (AMD EPYC).", "Together these used 36 vCPU-minutes."]}}